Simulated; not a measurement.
{"formula": "Ag3VO4", "space_group": "C2/c", "property": "relaxed structure and ground state", "method": {"name": "r²SCAN", "program": "VASP 6.6.1", "in_general": "The crystal is relaxed with density functional theory in VASP, a plane-wave PAW code, using r²SCAN, a meta-GGA functional, with spin. DFT starts from a learned potential's guess (PET-MAD or PET-OMat) where that lies near the starting structure, and from the starting structure too where the guess goes far. A few collinear magnetic orders are tried wherever a moment survives, and the relaxation keeps the starting symmetry unless such an order lowers it. All this is at 0 K, for perfectly ordered crystals, without zero-point energy, spin–orbit coupling, a Hubbard U or long-range dispersion forces. VASP gives the energies, forces and stresses, and our own optimiser moves the atoms and the cell, with the stress corrected for the finite cutoff."}, "values": {"volume_Å3_per_atom": 14.45, "density_g_per_cm3": 6.3, "formation_energy_eV_per_atom": -1.273, "cohesive_energy_eV_per_atom": 4.33, "band_gap_eV": 1.16, "least_direct_gap_eV": 1.48, "magnetic_order": "none"}, "structure": {"cell": {"a": 10.086, "b": 4.986, "c": 10.208, "beta": 115.71}, "sites": [["Ag", "4a", 0, 0, 0], ["Ag", "8f", 0.2376, 0.4527, 0.0944], ["V", "4e", 0, 0.5353, 0.25], ["O", "8f", 0.0929, 0.3325, 0.398], ["O", "8f", 0.1209, 0.266, 0.7132]], "relaxed_in": "r²SCAN", "starting_structure": "a measured one from the Crystallography Open Database", "before_relaxation": {"space_group": "C2/c", "cell": {"a": 10.177, "b": 4.979, "c": 10.215, "beta": 115.69}, "sites": [["Ag", "4a", 0, 0, 0], ["Ag", "8f", 0.2398, 0.4592, 0.0977], ["V", "4e", 0, 0.5362, 0.25], ["O", "8f", 0.0936, 0.3343, 0.3973], ["O", "8f", 0.1185, 0.2639, 0.7107]]}}, "measured": ["Measured at 100 K: a = 10.177 Å, b = 4.979 Å, c = 10.215 Å and β = 115.69° (Cloet et al., Chemistry of Materials, 2012; COD 4001677). The relaxed volume is 0.8% smaller. In the measured cell, the relaxed fractional coordinates put every atom within 0.05 Å of its measured place."], "notes_on_the_results": {"notes": ["Relaxed Ag₃VO₄: space group C2/c, 16 atoms in the primitive cell, 14.45 Å³ per atom, 6.30 g/cm³", "Neighbours: Ag1 has 4 O (2 at 2.36 and 2 at 2.38 Å) and 4 Ag (2 at 3.12 and 2 at 3.19 Å) [AgO₄ square, angles 82 to 98°]. Ag2 has 4 O (2 at 2.16 to 2.18 and 2 at 2.46 to 2.53 Å, the nearest two 179° apart), 3 Ag (1 at 2.88, 1 at 3.12 and 1 at 3.19 Å) and 2 V at 3.20 and 3.29 Å. V has 4 O (2 at 1.72 and 2 at 1.73 Å) [VO₄ tetrahedron]. O1 has 1 V at 1.72 Å and 3 Ag (1 at 2.18, 1 at 2.36 and 1 at 2.53 Å). O2 has 1 V at 1.73 Å and 3 Ag (1 at 2.16, 1 at 2.38 and 1 at 2.46 Å).", "Formation energy: −1.273 eV per atom, from fcc Ag (space group Fm-3m), bcc V (space group Im-3m) and O₂ molecules.", "Magnetism: no moments. No lower state came from starting with parallel or opposed spins.", "Band gap (r²SCAN): 1.16 eV, indirect, from a point near k = (0, 0.59, 0) to a point near k = (0, 0.13, 0). The least direct gap is 1.48 eV, at a point near k = (0, 0.3, 0). Here k is in the reciprocal axes of the conventional cell."]}, "run_times": {"this_calculation": ["VASP, r²SCAN single point, 3 runs (16 atoms, light settings): from 3.8 min (25 k-points) to 9.2 min (25 k-points, spin-polarised) on 4 vCPUs, summing to 19 min.", "VASP, r²SCAN single point (16 atoms, 108 k-points): 4.3 min on 16 vCPUs (Intel Xeon).", "The learned potential PET-OMat, finite-difference Hessian to precondition DFT's relaxation (16 atoms): 11 s on 4 vCPUs (Intel Xeon).", "VASP, r²SCAN relaxation (16 atoms, 24 k-points, 5 steps): 15 min on 16 vCPUs (AMD EPYC).", "VASP, r²SCAN single point with band energies (16 atoms, 50 k-points, bands at 140 k-points): 14 min on 16 vCPUs (AMD EPYC).", "Together these used 10 vCPU-hours."]}}